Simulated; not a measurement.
{"formula": "Sr2Au3", "space_group": "R-3m", "property": "Mössbauer parameters", "of": {"nucleus": "197Au"}, "method": {"name": "r²SCAN", "program": "dft", "known_error": "Those of linear gold(I) were 11 to 38% too small, and those of square-planar gold(III) up to 1.9 mm/s off, most of all where the measured one is near zero."}, "notes": ["Spin–orbit coupling is left out, which can move the gradients at and beside Au. In our tests it moved some heavy elements' by next to nothing, and Bi's in Bi₂Se₃ by over half.", "The line was fitted to shifts from −1.47 to +2.45 mm/s, so one outside that range may be further off."], "structure": {"cell": {"a": 4.725, "c": 21.955}, "sites": [["Sr", "6c", 0, 0, 0.4124], ["Au", "3a", 0, 0, 0], ["Au", "6c", 0, 0, 0.162]], "relaxed_in": "r²SCAN", "starting_structure": "a calculated one from the Alexandria database"}, "values": {"sites": {"Au1": {"isomer_shift_mm_per_s": null, "quadrupole_splitting_mm_per_s": -0.29, "Vzz_1e21_V_per_m2": -2.74, "asymmetry": 0, "Vzz_axis": "along c (towards a neighbouring Au)"}, "Au2": {"isomer_shift_mm_per_s": null, "quadrupole_splitting_mm_per_s": 2.65, "Vzz_1e21_V_per_m2": 25.0, "asymmetry": 0, "Vzz_axis": "along c"}}}, "ground_state": {"method": "r²SCAN", "program": "dft", "energy_above_hull_meV_per_atom": 51, "magnetic_order": "none"}, "notes_on_the_results": {"notes": ["The parameters are for atoms at rest. Velocities are for the γ ray of 77.3 keV. The splitting has the sign of eQVzz, for the ground level's tabulated quadrupole moment Q of +547 mb (Stone, IAEA, INDC(NDS)-0833, 2021). A site's number counts its element's sites in the structure's order.", "At Au1 the isomer shift comes out as +7.80 mm/s.", "At Au2 the isomer shift comes out as +4.95 mm/s.", "By Löwdin's projections in the DFT code, Au1's d orbitals hold 9.75 electrons, and dxy + dx²−y² − (dxz + dyz)/2 − dz² is −0.01, with z along the axis of Vzz; Au2's d orbitals hold 9.73 electrons, and dxy + dx²−y² − (dxz + dyz)/2 − dz² is −0.02, with z along the axis of Vzz. These counts move charge from anions to cations, so they compare only between sites with like neighbours, and to about 0.03 electron. A positive imbalance makes Vzz more positive, but uneven p orbitals, which aren't counted, often outweigh it.", "The isomer shift is against a source in Pt, from the density at the nucleus by a straight line that is fitted to the measured shifts of 12 sites. It misses those by nearly a fifth of their range, so the shift isn't given as a value.", "The remaining notes are on the crystal's structure and ground state.", "Another structure of this formula, one from Alexandria in space group Cmcm, lies 41 meV per atom below the crystal."]}, "run_times": {"this_property": ["r²SCAN single point with electric field gradients (5 atoms, 2,916 k-points): 74 s on 4 vCPUs (Intel Xeon).", "r²SCAN single point with electric field gradients on a coarser k-mesh as a check (5 atoms, 1,372 k-points): 39 s on 4 vCPUs (Intel Xeon).", "r²SCAN single point (5 atoms, 784 k-points): 21 s on 4 vCPUs (Intel Xeon).", "Together these used 8.9 vCPU-minutes."]}}